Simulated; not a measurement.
{"formula": "Cu3Ga4", "space_group": "C2/m", "property": "relaxed structure and formation energy", "method": {"name": "r²SCAN", "program": "our DFT code", "known_error": "On alloys and other crystals with few anions or none in our tests, it missed measured formation enthalpies by 0.05 eV per atom and volumes by 1.5% on average. Its competing phases and elements may have used any of our builds. Put on one zero, their energies agreed within 0.13 meV per atom in nine of ten, but about one magnetic run in fifty ended in another state."}, "notes": ["A learned potential took the relaxation's first steps, and DFT finished it. No distortion of lower symmetry was looked for, except any that an order of spins or orbitals brings, so the crystal may be unstable against one.", "The hull is built from a list of measured and predicted phases of these elements, in the same method. Most of those were relaxed by a learned potential and then loosely by DFT, which in a few left the potential's cell as it was.", "In our tests the cohesive energies of 22 transition metals missed by 0.4 eV per atom on average, and a compound carries its elements' errors in proportion.", "The states at the Fermi level are averaged over about 0.1 eV.", "A label such as Cu1 counts that element's sites, in the structure's order.", "The formation energy is relative to fcc Cu and α-Ga.", "Our list of phases has no other structure of this formula, so none was compared."], "values": {"formation_energy_eV_per_atom": -0.055, "energy_above_hull_meV_per_atom": 54, "cohesive_energy_eV_per_atom": 3.35, "band_gap_eV": 0.0, "states_at_fermi_level_per_eV_per_atom": 0.33, "unenhanced_sommerfeld_coefficient_mJ_per_K2_per_mol_of_atoms": 0.77, "density_g_per_cm3": 7.44, "volume_Å3_per_atom": 14.98, "magnetic_order": "none", "dimensions_of_bonding": 3, "is_polar": false, "nearest_neighbours_Å": {"Cu–Ga": 2.46, "Cu–Cu": 2.48}, "neighbours": {"Cu1": "2 Cu at 2.48 Å and 6 Ga (2 at 2.49 and 4 at 2.50 Å)", "Cu2": "7 Ga at 2.46 to 2.59 Å and 3 Cu (1 at 2.48 and 2 at 2.52 Å)", "Ga1": "5 Cu at 2.46 to 2.58 Å and 4 Ga (2 at 2.91 and 2 at 2.93 Å)", "Ga2": "5 Cu (2 at 2.50, 2 at 2.57 and 1 at 2.59 Å) and 3 Ga (1 at 2.55 and 2 at 2.93 Å)"}, "lowest_mixture_of_other_formulas": [{"formula": "CuGa", "space_group": "C2/m", "share_of_atoms": 0.571, "formation_energy_eV_per_atom": -0.116, "structure_is_from": "our own calculations"}, {"formula": "CuGa2", "space_group": "Fm-3m", "share_of_atoms": 0.429, "formation_energy_eV_per_atom": -0.099, "structure_is_by_analogy": true}], "energy_above_that_mixture_meV_per_atom": 54}, "structure": {"cell": {"a": 11.749, "b": 3.856, "c": 4.887, "beta": 108.71}, "sites": [["Cu", "2a", 0, 0, 0], ["Cu", "4i", 0.2106, 0, 0.3306], ["Ga", "4i", 0.1714, 0, 0.8051], ["Ga", "4i", 0.4331, 0, 0.6606]], "relaxed_in": "r²SCAN", "before_relaxation": {"source": "a calculated one from the Alexandria database", "space_group": "C2/m", "cell": {"a": 11.912, "b": 3.857, "c": 5.027, "beta": 108.78}, "sites": [["Cu", "2a", 0, 0, 0], ["Cu", "4i", 0.2112, 0, 0.3302], ["Ga", "4i", 0.1691, 0, 0.8043], ["Ga", "4i", 0.4341, 0, 0.6593]]}}, "repeats": [{"of": "relaxation and ground state", "report": ["VASP relaxed Cu₃Ga₄ again in r²SCAN, from our DFT code's structure but with its own starting spins, with VASP's own PAW files and energies of the elements. Our DFT code's values are in brackets.", "It has space group C2/m, with a = 11.782 Å (11.749 Å), b = 3.848 Å (3.856 Å), c = 4.878 Å (4.887 Å), β = 108.61° (108.71°), and no atom shifted by more than 0.006 Å within the cell.", "Formation energy: −0.058 eV per atom (−0.055).", "Volume: 14.97 Å³ per atom (14.98).", "Gap: 0.00 eV (0.00)."], "run_times": {"this_calculation": ["The learned potential PET-OMat, finite-difference Hessian to precondition DFT's relaxation, 2 runs (7 atoms): 10 s each on 4 vCPUs (AMD EPYC)."]}}], "notes_on_the_results": {"notes": ["The CuGa₂ in the mixture lies 21 meV per atom below a measured form, which is in space group P4/mmm (COD 1524302).", "The relaxed crystal is itself among the listed phases, one from Alexandria.", "No lower state came from starting with parallel spins."]}, "run_times": {"relaxation_and_ground_state": ["The learned potential PET-MAD, first guess at the structure, which DFT may not use (7 atoms): 10 s on 4 vCPUs (AMD EPYC).", "Our DFT code, r²SCAN single point, 4 runs (7 atoms): from 10 s (100 k-points, spin-polarised) to 19 s (320 k-points, spin-polarised, light settings) on 4 vCPUs, summing to 50 s.", "Our DFT code, r²SCAN single point (7 atoms, 972 k-points): 11 s on 16 vCPUs (AMD EPYC).", "Our DFT code, r²SCAN relaxation, 2 runs (7 atoms, 6 steps): 10 s (384 k-points) and 24 s (972 k-points) on 16 vCPUs (AMD EPYC).", "Our DFT code, r²SCAN single point with band energies (7 atoms, 420 k-points, bands at 657 k-points): 12 s on 16 vCPUs (AMD EPYC).", "Together these used 19 vCPU-minutes."]}}